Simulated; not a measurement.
{"material": "ScNi₂ on CdZnTe₂(001)", "family": "metallic compounds on III–V and II–VI semiconductors", "design": {"semiconductor": "CdZnTe2", "face": "(001)", "contact": "ScNi2"}, "name": "ScNi₂ on CdZnTe₂(001)", "semiconductor": "CdZnTe2", "semiconductor_face": "(001)", "contact": "ScNi2", "contact_structure": "relaxed from COD 1522484", "contact_space_group": "Fd-3m", "spin": "none, so any magnetic order is left out", "terminating_element": null, "segregated_element": null, "method": "Periodic cells of alternating semiconductor and contact, each with two interfaces and its own orientation of the contact, which takes the strain. The learned potential PET-MAD chose each cell's endings and arrangement. Our DFT code then relaxed all but the semiconductor's middle in r²SCAN (PAW, 480 eV). A barrier joins r²SCAN's Fermi level to the bulk's HSE06 band edges through the electrostatic potential in that middle, with spin–orbit coupling in the valence edge. It and the interface energy are means of the cell's two interfaces. The interface energy is against the bulk semiconductor and the strained contact, whose strain energy is the learned potential's, at the chemical potentials given, which are in the middle of any range that is left free, and against the pure element for any added atoms. That with no reservoir has each cell at the potentials that favour it least, of those that the two crystals allow with the difference between the two mixed elements held as given. A relaxation has settled once its forces are under 0.12 eV/Å and the next step promises under 0.03 eV, or once they are under 0.35 eV/Å and two steps have gained under 0.03 eV.", "check_against_measurements": {"summary": "This method failed its comparison with measurements on such contacts. Against 47 published barriers of cleanly laid contacts on III–V crystals, nearly all pure metals and two on an antimony-covered face, it was 0.30 eV off (root mean square), and 0.19 eV too low on average. The difference between two contacts on one crystal was 0.22 eV off, which is worse than the 0.17 eV of predicting none, though the difference between two semiconductors under one metal did beat that. These compounds, the ordered alloys and interface energies are unchecked. So these values are this method's, and aren't known to be a real contact's.", "properties": {}}, "notes": ["with one cell, the barrier is that of the arrangement found, and another search could give a different one", "every interface is clean and at 0 K; the search lets the outer 3 to 4 Å of each crystal mix, which for a reactive metal can take up most or all of the contact, as that may be only 11 Å thick", "the search is short and can miss the lowest arrangement, and the barriers have no image lowering or band bending", "the k-mesh is shifted to leave out the zone's centre, so states at a band's very edge aren't sampled; a negative barrier means that the Fermi level lies in the band, and its size is rough", "VASP supplied the band edges' small steps from the k-mesh to the true extrema, and the spin–orbit shift", "the two mixed elements' chemical potentials differ as the energies of formation of CdTe and ZnTe do, or as nearly as the contact allows", "CdZnTe₂ is an ordered crystal, which stands for the alloy with equal parts", "a parent compound's calculated gap is 0.2 to 0.4 eV too narrow, so this crystal's is probably narrower than the real alloy's", "the comparison with measurements above has no II–VI crystal; in a separate one, electron barriers on ZnS, ZnTe and CdTe were nearly 0.4 eV too low"], "caution": "Some of these results are doubtful; see the notes after them.", "electron_barrier_eV": 0.68, "hole_barrier_eV": 0.8, "hse06_band_gap_eV": 1.48, "interface_energy_J_per_m2": 0.27, "interface_energy_with_no_reservoir_J_per_m2": 0.92, "values_are": "means over the cells", "cells_without_a_result": 0, "barrier_standard_error_eV": 0.14, "barrier_standard_error_is": "from the 0.14 eV by which such a contact's cells usually scatter", "chemical_potentials_against_the_elements_eV": {"Cd": -0.56, "Zn": -0.56, "Te": -0.56, "Sc": -0.75, "Ni": -0.38}, "cells": [{"contact_face": "(100)", "contact_strains_percent": [3.1, 3.1], "area_angstrom2": 99.8, "formula": "Cd19Ni56Sc33Te45Zn18", "electron_barrier_eV": 0.68, "hole_barrier_eV": 0.8, "interface_energy_J_per_m2": 0.27, "rough_electron_barriers_at_the_semiconductors_upper_and_lower_faces_from_the_field_in_its_middle_eV": [0.74, 0.61], "depth_of_the_deepest_atom_whose_bonding_differs_from_the_bulks_angstrom": 3.8, "k_mesh": [4, 4, 1], "largest_force_eV_per_angstrom": 0.054, "relaxation_settled": true, "thickest_mixed_layer_angstrom": 0.9, "contact_atoms": 89, "contact_atoms_over_3.6_angstrom_from_the_semiconductors": 53, "structure_from_the_learned_potential": {"lattice_angstrom": [[4.468, 8.936, 0.0], [-8.936, 4.468, 0.0], [-1.074, -0.433, 39.209]], "species": ["Ni", "Ni", "Ni", "Ni", "Ni", "Ni", "Ni", "Ni", "Sc", "Sc", "Sc", "Sc", "Ni", "Ni", "Ni", "Ni", "Ni", "Ni", "Ni", "Ni", "Sc", "Sc", "Te", "Te", "Sc", "Te", "Te", "Sc", "Sc", "Te", "Cd", "Cd", "Cd", "Cd", "Te", "Te", "Te", "Te", "Te", "Zn", "Zn", "Zn", "Zn", "Zn", "Te", "Te", "Te", "Te", "Te", "Cd", "Cd", "Cd", "Cd", "Cd", "Te", "Te", "Te", "Te", "Te", "Zn", "Zn", "Zn", "Zn", "Zn", "Te", "Te", "Te", "Te", "Te", "Cd", "Cd", "Cd", "Cd", "Cd", "Te", "Te", "Te", "Te", "Te", "Zn", "Zn", "Zn", "Zn", "Zn", "Te", "Te", "Te", "Te", "Te", "Cd", "Cd", "Cd", "Cd", "Cd", "Te", "Te", "Te", "Te", "Te", "Zn", "Zn", "Zn", "Sc", "Te", "Te", "Te", "Te", "Te", "Sc", "Sc", "Sc", "Ni", "Ni", "Ni", "Ni", "Ni", "Ni", "Ni", "Ni", "Sc", "Sc", "Sc", "Sc", "Ni", "Ni", "Ni", "Ni", "Ni", "Ni", "Ni", "Ni", "Sc", "Sc", "Sc", "Sc", "Ni", "Ni", "Ni", "Ni", "Ni", "Ni", "Ni", "Ni", "Sc", "Sc", "Sc", "Sc", "Ni", "Ni", "Ni", "Ni", "Ni", "Ni", "Ni", "Ni", "Sc", "Sc", "Sc", "Sc", "Ni", "Ni", "Ni", "Ni", "Ni", "Ni", "Ni", "Ni", "Sc", "Sc", "Sc", "Sc"], "cartesian_positions_angstrom": [[2.094, 5.258, -16.205], [-2.397, 7.379, -16.244], [-3.514, 5.205, -16.191], [-1.306, 9.592, -16.157], [3.139, 7.473, -16.194], [-4.643, 3.054, -16.071], [-0.319, 0.721, -16.061], [0.897, 2.819, -16.029], [1.173, 9.835, -15.093], [-5.548, 7.645, -15.002], [-2.697, 11.708, -15.038], [-0.201, 4.934, -14.932], [-3.058, 8.967, -14.577], [-5.124, 10.318, -14.561], [-5.139, 4.881, -14.496], [-2.934, 3.632, -14.503], [-0.718, 7.779, -14.529], [1.559, 6.938, -14.488], [-7.552, 5.503, -14.41], [-0.871, 2.221, -14.29], [-2.798, 6.379, -13.899], [3.568, 8.441, -13.738], [-1.174, 9.818, -13.135], [2.052, 5.024, -12.826], [-4.541, 3.445, -12.413], [-1.608, 4.075, -12.402], [-5.093, 6.36, -12.296], [0.89, 2.366, -12.265], [-4.058, 9.697, -12.264], [-7.502, 3.866, -12.192], [0.924, 7.781, -12.067], [-1.978, 1.073, -11.18], [-2.526, 7.523, -10.279], [-2.18, 10.272, -9.977], [-4.176, 2.382, -9.442], [0.052, 6.728, -9.471], [0.111, 2.133, -9.425], [-4.815, 11.064, -9.369], [-4.841, 6.734, -8.996], [-4.438, 4.503, -7.765], [-4.495, 8.983, -7.74], [0.023, -0.086, -7.916], [0.005, 4.411, -7.933], [0.044, 8.867, -7.869], [-6.702, 4.468, -6.376], [2.234, 4.468, -6.376], [2.234, 8.936, -6.376], [-2.234, 4.468, -6.376], [-2.234, 8.936, -6.376], [-2.234, 11.169, -4.653], [-6.702, 6.702, -4.653], [2.234, 6.702, -4.653], [-2.234, 2.234, -4.653], [-2.234, 6.702, -4.653], [0.0, 11.169, -2.929], [-4.468, 6.702, -2.929], [-4.468, 11.169, -2.929], [0.0, 2.234, -2.929], [0.0, 6.702, -2.929], [-4.468, 4.468, -1.464], [-4.468, 8.936, -1.464], [0.0, 0.0, -1.464], [0.0, 4.468, -1.464], [0.0, 8.936, -1.464], [-6.702, 4.468, 0.0], [2.234, 4.468, 0.0], [2.234, 8.936, 0.0], [-2.234, 4.468, 0.0], [-2.234, 8.936, 0.0], [-2.234, 11.169, 1.724], [-6.702, 6.702, 1.724], [2.234, 6.702, 1.724], [-2.234, 2.234, 1.724], [-2.234, 6.702, 1.724], [0.0, 11.169, 3.447], [-4.468, 6.702, 3.447], [-4.468, 11.169, 3.447], [0.0, 2.234, 3.447], [0.0, 6.702, 3.447], [-4.468, 4.468, 4.912], [-4.468, 8.936, 4.912], [0.0, 0.0, 4.912], [0.0, 4.468, 4.912], [0.0, 8.936, 4.912], [-6.702, 4.468, 6.376], [2.234, 4.468, 6.376], [2.234, 8.936, 6.376], [-2.234, 4.468, 6.376], [-2.234, 8.936, 6.376], [-2.488, 11.169, 8.012], [-6.689, 6.71, 8.168], [2.198, 6.73, 8.104], [-2.182, 2.229, 8.102], [-2.012, 6.711, 8.109], [-4.611, 2.29, 9.586], [-4.558, 10.703, 9.812], [-4.321, 6.643, 9.751], [0.094, 6.766, 9.976], [-0.039, 2.18, 10.042], [-4.421, 13.094, 10.473], [-0.277, 9.089, 11.042], [-4.616, 4.347, 11.196], [-3.811, 6.59, 12.604], [-1.278, 5.181, 12.842], [-6.324, 7.972, 12.828], [1.407, 10.104, 13.074], [-3.674, 12.864, 13.112], [-2.314, 9.113, 13.002], [-0.204, 2.362, 13.258], [-5.141, 3.651, 13.929], [1.442, 5.856, 14.216], [-2.845, 11.035, 14.764], [-3.034, 5.205, 14.81], [-5.244, 6.387, 14.806], [-0.566, 9.938, 14.824], [-5.247, 11.818, 14.864], [1.456, 8.409, 14.903], [-7.404, 7.614, 15.026], [-0.717, 4.226, 15.046], [-1.277, 7.278, 15.14], [-4.664, 9.056, 15.176], [-2.779, 2.466, 15.701], [-7.504, 4.888, 15.732], [-4.66, 4.779, 16.446], [-3.542, 6.963, 16.458], [-0.169, 2.456, 16.513], [-1.238, 11.531, 16.493], [-2.323, 9.345, 16.478], [2.087, 6.854, 16.535], [3.163, 9.085, 16.534], [0.926, 4.714, 16.686], [-4.124, 11.371, 17.229], [0.38, 9.067, 17.227], [-6.224, 7.14, 17.336], [-1.784, 4.891, 17.317], [-4.035, 3.132, 18.123], [-8.548, 5.272, 18.169], [-1.82, 7.555, 18.077], [-6.283, 9.788, 18.219], [-6.287, 4.23, 18.159], [-1.854, 1.91, 18.137], [-4.053, 8.695, 18.09], [0.437, 6.457, 18.212], [-4.071, 5.859, 18.995], [0.372, 3.581, 19.009], [-1.803, 10.379, 18.922], [2.659, 8.124, 18.98], [-0.2, 8.153, 19.803], [-4.574, 10.348, 19.817], [-2.342, 3.61, 19.771], [-6.881, 5.888, 19.796], [0.927, 10.376, 19.78], [-3.469, 12.567, 19.817], [-1.262, 5.873, 19.811], [-5.718, 8.103, 19.823], [-2.905, 8.145, 20.602], [1.525, 5.879, 20.604], [-5.183, 3.616, 20.633], [-0.722, 1.383, 20.67], [1.505, 8.715, 21.42], [-2.948, 10.928, 21.512], [-0.73, 4.148, 21.505], [-5.186, 6.412, 21.427], [-0.69, 9.834, 21.488], [-5.164, 12.066, 21.468], [-2.945, 5.268, 21.396], [-7.404, 7.509, 21.508], [-2.923, 2.566, 22.331], [-7.401, 4.759, 22.325], [-0.716, 6.95, 22.328], [-5.162, 9.211, 22.295]]}, "structure_relaxed_in_r2scan": {"lattice_angstrom": [[4.468, 8.936, 0.0], [-8.936, 4.468, 0.0], [-1.067, -0.436, 39.198]], "species": ["Ni", "Ni", "Ni", "Ni", "Ni", "Ni", "Ni", "Ni", "Sc", "Sc", "Sc", "Sc", "Ni", "Ni", "Ni", "Ni", "Ni", "Ni", "Ni", "Ni", "Sc", "Sc", "Te", "Te", "Sc", "Te", "Te", "Sc", "Sc", "Te", "Cd", "Cd", "Cd", "Cd", "Te", "Te", "Te", "Te", "Te", "Zn", "Zn", "Zn", "Zn", "Zn", "Te", "Te", "Te", "Te", "Te", "Cd", "Cd", "Cd", "Cd", "Cd", "Te", "Te", "Te", "Te", "Te", "Zn", "Zn", "Zn", "Zn", "Zn", "Te", "Te", "Te", "Te", "Te", "Cd", "Cd", "Cd", "Cd", "Cd", "Te", "Te", "Te", "Te", "Te", "Zn", "Zn", "Zn", "Zn", "Zn", "Te", "Te", "Te", "Te", "Te", "Cd", "Cd", "Cd", "Cd", "Cd", "Te", "Te", "Te", "Te", "Te", "Zn", "Zn", "Zn", "Sc", "Te", "Te", "Te", "Te", "Te", "Sc", "Sc", "Sc", "Ni", "Ni", "Ni", "Ni", "Ni", "Ni", "Ni", "Ni", "Sc", "Sc", "Sc", "Sc", "Ni", "Ni", "Ni", "Ni", "Ni", "Ni", "Ni", "Ni", "Sc", "Sc", "Sc", "Sc", "Ni", "Ni", "Ni", "Ni", "Ni", "Ni", "Ni", "Ni", "Sc", "Sc", "Sc", "Sc", "Ni", "Ni", "Ni", "Ni", "Ni", "Ni", "Ni", "Ni", "Sc", "Sc", "Sc", "Sc", "Ni", "Ni", "Ni", "Ni", "Ni", "Ni", "Ni", "Ni", "Sc", "Sc", "Sc", "Sc"], "cartesian_positions_angstrom": [[2.088, 5.248, -16.206], [-2.412, 7.41, -16.253], [-3.529, 5.217, -16.155], [-1.291, 9.606, -16.163], [3.14, 7.45, -16.197], [-4.647, 3.058, -16.093], [-0.312, 0.712, -16.043], [0.896, 2.804, -16.03], [1.17, 9.838, -15.161], [-5.524, 7.621, -15.058], [-2.724, 11.738, -15.112], [-0.17, 4.898, -14.936], [-3.06, 9.006, -14.584], [-5.13, 10.29, -14.561], [-5.184, 4.834, -14.492], [-2.946, 3.598, -14.516], [-0.695, 7.786, -14.532], [1.54, 6.913, -14.494], [-7.541, 5.53, -14.391], [-0.89, 2.239, -14.31], [-2.762, 6.39, -13.93], [3.553, 8.425, -13.763], [-1.173, 9.824, -13.171], [2.074, 5.032, -12.813], [-4.522, 3.452, -12.43], [-1.603, 4.07, -12.42], [-5.091, 6.369, -12.35], [0.88, 2.376, -12.279], [-4.028, 9.73, -12.252], [-7.488, 3.881, -12.236], [0.878, 7.778, -12.115], [-1.978, 1.019, -11.174], [-2.531, 7.51, -10.329], [-2.155, 10.225, -9.935], [-4.151, 2.394, -9.448], [0.058, 6.711, -9.473], [0.121, 2.146, -9.429], [-4.797, 11.087, -9.374], [-4.833, 6.725, -8.996], [-4.441, 4.511, -7.766], [-4.502, 8.984, -7.761], [0.031, -0.074, -7.914], [-0.001, 4.404, -7.926], [0.047, 8.836, -7.864], [-6.702, 4.468, -6.376], [2.234, 4.468, -6.376], [2.234, 8.936, -6.376], [-2.234, 4.468, -6.376], [-2.234, 8.936, -6.376], [-2.234, 11.169, -4.653], [-6.702, 6.702, -4.653], [2.234, 6.702, -4.653], [-2.234, 2.234, -4.653], [-2.234, 6.702, -4.653], [0.0, 11.169, -2.929], [-4.468, 6.702, -2.929], [-4.468, 11.169, -2.929], [0.0, 2.234, -2.929], [0.0, 6.702, -2.929], [-4.468, 4.468, -1.464], [-4.468, 8.936, -1.464], [0.0, 0.0, -1.464], [0.0, 4.468, -1.464], [0.0, 8.936, -1.464], [-6.702, 4.468, 0.0], [2.234, 4.468, 0.0], [2.234, 8.936, 0.0], [-2.234, 4.468, 0.0], [-2.234, 8.936, 0.0], [-2.234, 11.169, 1.724], [-6.702, 6.702, 1.724], [2.234, 6.702, 1.724], [-2.234, 2.234, 1.724], [-2.234, 6.702, 1.724], [0.0, 11.169, 3.447], [-4.468, 6.702, 3.447], [-4.468, 11.169, 3.447], [0.0, 2.234, 3.447], [0.0, 6.702, 3.447], [-4.468, 4.468, 4.912], [-4.468, 8.936, 4.912], [0.0, 0.0, 4.912], [0.0, 4.468, 4.912], [0.0, 8.936, 4.912], [-6.702, 4.468, 6.376], [2.234, 4.468, 6.376], [2.234, 8.936, 6.376], [-2.234, 4.468, 6.376], [-2.234, 8.936, 6.376], [-2.498, 11.168, 8.012], [-6.697, 6.704, 8.168], [2.203, 6.734, 8.098], [-2.187, 2.229, 8.107], [-2.036, 6.71, 8.122], [-4.617, 2.31, 9.582], [-4.563, 10.708, 9.811], [-4.339, 6.623, 9.768], [0.095, 6.776, 9.953], [-0.041, 2.191, 10.03], [-4.4, 13.102, 10.479], [-0.282, 9.098, 11.026], [-4.6, 4.329, 11.243], [-3.801, 6.601, 12.631], [-1.264, 5.21, 12.87], [-6.305, 8.004, 12.852], [1.395, 10.171, 13.079], [-3.638, 12.882, 13.125], [-2.311, 9.113, 13.004], [-0.194, 2.357, 13.298], [-5.114, 3.656, 13.963], [1.424, 5.832, 14.274], [-2.858, 11.03, 14.758], [-3.014, 5.215, 14.842], [-5.241, 6.411, 14.819], [-0.568, 9.903, 14.817], [-5.209, 11.857, 14.896], [1.466, 8.455, 14.918], [-7.397, 7.568, 15.039], [-0.761, 4.192, 15.062], [-1.284, 7.284, 15.17], [-4.644, 9.051, 15.2], [-2.789, 2.448, 15.75], [-7.496, 4.858, 15.779], [-4.652, 4.79, 16.463], [-3.539, 6.973, 16.463], [-0.163, 2.453, 16.527], [-1.224, 11.533, 16.475], [-2.312, 9.357, 16.476], [2.082, 6.864, 16.531], [3.158, 9.081, 16.56], [0.927, 4.718, 16.652], [-4.126, 11.353, 17.243], [0.375, 9.042, 17.229], [-6.21, 7.153, 17.34], [-1.78, 4.904, 17.322], [-4.034, 3.12, 18.12], [-8.545, 5.285, 18.179], [-1.825, 7.561, 18.101], [-6.272, 9.78, 18.195], [-6.29, 4.223, 18.15], [-1.832, 1.92, 18.156], [-4.036, 8.693, 18.108], [0.424, 6.449, 18.191], [-4.063, 5.866, 19.014], [0.373, 3.593, 19.014], [-1.792, 10.372, 18.904], [2.656, 8.121, 18.985], [-0.177, 8.134, 19.809], [-4.591, 10.344, 19.818], [-2.356, 3.613, 19.772], [-6.875, 5.876, 19.788], [0.935, 10.355, 19.771], [-3.476, 12.556, 19.799], [-1.267, 5.865, 19.814], [-5.718, 8.095, 19.818], [-2.892, 8.156, 20.59], [1.523, 5.869, 20.588], [-5.184, 3.616, 20.61], [-0.723, 1.381, 20.65], [1.522, 8.708, 21.432], [-2.929, 10.93, 21.468], [-0.732, 4.129, 21.488], [-5.21, 6.408, 21.442], [-0.678, 9.84, 21.456], [-5.149, 12.066, 21.473], [-2.956, 5.269, 21.414], [-7.43, 7.502, 21.472], [-2.915, 2.58, 22.314], [-7.405, 4.76, 22.293], [-0.727, 6.93, 22.306], [-5.157, 9.215, 22.271]]}}], "notes_on_the_results": {"notes": ["in cell 1 the two interfaces together are rich in the semiconductor's anions, as the search could choose among a face's endings and add atoms; a real contact with fewer to draw on could have another barrier", "the search could add or remove atoms at the chemical potentials given, as if from a reservoir, and the interface energy includes what that gained; had the two crystals been their only source, with pure elements left over or the alloy's proportions shifted, the same cells would give 0.92 J/m², or less if those elements reacted in turn", "along (001) this ordered alloy is a stack of pure planes, and the search tried only three of each face's four endings, so which parent compound's layer meets the contact, and a surplus of up to a plane, may come from that limit or from only a slight preference"]}, "run_times": ["structure search with the learned potential PET-MAD (171 atoms): 1,194 s on 16 vCPUs (AMD EPYC).", "r²SCAN relaxation in our DFT code (171 atoms): 250 s on 60 vCPUs (Intel Xeon).", "r²SCAN single point in our DFT code (171 atoms): 2,410 s on 60 vCPUs (Intel Xeon)."]}